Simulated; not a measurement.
{"series": "Loss of NHtBu from MCl(NHtBu) as a radical, in the gas", "what_changes": "the central atom, M", "about": "These values are gathered from the members' own records, and the series may have further members that aren't given here. A pair of members is compared in the methods that have both. The methods disagree on it if two put it in opposite orders, each by more than any stated margin, and it's otherwise too close to tell if one is within that margin. Signs are counted likewise. A percentage is null where the mean size is within the margin. Agreement between methods doesn't show that they're right.", "quantities": [{"quantity": "the reaction's enthalpy at 298 K, in kJ/mol", "methods_and_checks": ["Single points, in Gaussian bases, on PBE0-D3(BJ) structures, with shared vibrational and spin–orbit terms. CCSD(T) is in a triple-zeta basis, with MP2's correction to quadruple zeta. A member may never have been made. The check that follows covers only the members that are marked as within it. On 36 measured main-group bond enthalpies (nearly all to H, halogens or alkyls, and none of them to Ga or In), ωB97M-V is off by a mean of 10 kJ/mol (3.1%), and passes the marks that were set beforehand."], "members": [{"member": "MgCl(NHtBu)", "ωB97M-V": 327.2, "PBE0-D3(BJ)": 302.3, "r²SCAN-D4": 297.6, "ωB97M(2)": 314.8, "CCSD(T)": 327.4}, {"member": "ZnCl(NHtBu)", "ωB97M-V": 317.6, "PBE0-D3(BJ)": 302.3, "r²SCAN-D4": 299.2, "ωB97M(2)": 327.1, "CCSD(T)": 339.7}, {"member": "SeCl(NHtBu)", "ωB97M-V": 246.2, "PBE0-D3(BJ)": 247.7, "r²SCAN-D4": 238.6, "ωB97M(2)": 258.2, "CCSD(T)": 250.6}, {"member": "TeCl(NHtBu)", "note": "TeCl has a degenerate ground state, whose spin–orbit lowering (about 22 kJ/mol to first order) is treated only roughly, and may be missed in part or wholly. Every method shares that error.", "ωB97M-V": 216.5, "PBE0-D3(BJ)": 216.9, "r²SCAN-D4": 206.2, "ωB97M(2)": 229.6, "CCSD(T)": 224.1}], "agreement": {"margin": 4.0, "all methods": {"on_each_member's_sign": {"agree": 4, "disagree": 0}, "on_each_pair's_order": {"agree": 5, "disagree": 1}}, "PBE0-D3(BJ) against ωB97M-V": {"on_each_member's_sign": {"agree": 4, "disagree": 0}, "on_each_pair's_order": {"agree": 5, "disagree": 0, "too_close_to_tell": 1}, "mean_difference": -9.57, "mean_absolute_difference_as_percent_of_the_mean_size": 3.8, "mean_absolute_difference_in_changes_between_members_as_percent_of_their_mean_size": 23.5}, "r²SCAN-D4 against ωB97M-V": {"on_each_member's_sign": {"agree": 4, "disagree": 0}, "on_each_pair's_order": {"agree": 5, "disagree": 0, "too_close_to_tell": 1}, "mean_difference": -16.5, "mean_absolute_difference_as_percent_of_the_mean_size": 6.0, "mean_absolute_difference_in_changes_between_members_as_percent_of_their_mean_size": 18.4}, "ωB97M(2) against ωB97M-V": {"on_each_member's_sign": {"agree": 4, "disagree": 0}, "on_each_pair's_order": {"agree": 5, "disagree": 1}, "mean_difference": 5.55, "mean_absolute_difference_as_percent_of_the_mean_size": 4.2, "mean_absolute_difference_in_changes_between_members_as_percent_of_their_mean_size": 19.6}, "CCSD(T) against ωB97M-V": {"on_each_member's_sign": {"agree": 4, "disagree": 0}, "on_each_pair's_order": {"agree": 5, "disagree": 1}, "mean_difference": 8.57, "mean_absolute_difference_as_percent_of_the_mean_size": 3.1, "mean_absolute_difference_in_changes_between_members_as_percent_of_their_mean_size": 17.1}}}, {"quantity": "the length of the bond that breaks, in Å", "methods_and_checks": ["Relaxed in PBE0-D3(BJ), in the DFT code. On 33 measured gas-phase bond lengths, PBE0-D3(BJ) is off by a mean of 0.009 Å (0.5%), and passes the marks that were set beforehand."], "members": [{"member": "MgCl(NHtBu)", "PBE0-D3(BJ)": 1.884}, {"member": "ZnCl(NHtBu)", "PBE0-D3(BJ)": 1.796}, {"member": "SeCl(NHtBu)", "PBE0-D3(BJ)": 1.769}, {"member": "TeCl(NHtBu)", "PBE0-D3(BJ)": 1.961}]}]}